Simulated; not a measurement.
{"material": "perovskite BaTiO₃ with 4 Ca for Ba in 8 formula units, with its cations in a quasi-random order, stress-free", "wanted": "its permittivity, soft modes and gap, as a capacitor's dielectric", "series": ["perovskite BaTiO₃ with n times 1 Ca for Ba, with its cations in a quasi-random order, stress-free: the share changes", "perovskite ATiO₃ with 4 Ca for A in 8 formula units, with its cations in a quasi-random order, stress-free: A changes", "perovskite BaTiO₃ with 4 M for Ba in 8 formula units, with its cations in a quasi-random order, stress-free: M changes", "perovskite BaMO₃ with 4 Ca for Ba in 8 formula units, with its cations in a quasi-random order, stress-free: M changes"], "method": "Plane-wave PAW DFT in VASP 6.6.1 (a patched build, r10), at 0 K and without spin, in a neutral periodic cell, Ba₄Ca₄Ti₈O₂₄. It has a cutoff of 600 eV, mostly the GW potentials, a correction for Pulay stress, and 8 k-points, moved a quarter of a step off Γ. Its cations' order is the one in that cell whose pair correlations are nearest to a random alloy's. The learned potential PET-MAD searched for distortions from 34 shaken starts, and PBEsol relaxed its lowest 2 minima and went on from the lowest. As the cell repeats, its added Ca atoms form an endless network of sites under 4 Å apart. Each functional relaxed the atoms and the lattice itself, and went on downhill wherever a vibration at Γ was unstable, alone or with a strain, whose stiffness was taken from the learned potential. So only distortions with this cell's period were tried. Force constants are by central differences: along all 117 directions in PBEsol, and along the soft and polar ones (18 in r²SCAN+rVV10 and 20 in the LDA) in the others, with PBEsol's between the rest. Optical permittivities and Born charges are by perturbation theory, which VASP doesn't have for meta-GGAs. So each permittivity that is labelled r²SCAN+rVV10 has that functional's structure and forces, but PBEsol's optical part and Born charges on that structure. For fields of 1 MV/cm, the atoms are relaxed at fixed strain under the field's forces on their zero-field Born charges, with the symmetry that the field leaves. Gaps are on a finer mesh through Γ. A hybrid's is for the r²SCAN+rVV10 structure, as PBEsol's gap there plus the hybrid's change from it on a coarse mesh. The dielectric-dependent hybrid is PBE0 with its share of exact exchange set to 1 over PBEsol's mean optical permittivity there.", "definitions": "Permittivities are relative and at fixed strain, for one domain with classical ions at 0 K, and have no part from moving walls, hopping defects or carriers. a, b and c are the conventional axes of the ideal perovskite structure, as this cell deforms them. Where it shears them, values along a, b and c are along the three perpendicular directions that lie nearest to them. A mean is a third of the trace. A numerical range is for every force constant being 0.1 eV/Å² stiffer or softer, and a permittivity is given as over a value where a direction that carries a dipole is too flat to resolve. The permittivity between two fields is the change in electric displacement over the change in field, each applied to the relaxed cell. An axis's soft mode is the lowest transverse vibration that gives at least a tenth of the ions' permittivity along it, or else the one that gives most. Where several give about a tenth, a slight change in the forces can change which that is. A negative frequency is an imaginary one. A polar distortion is one that allows a polarisation which the ions on their ideal sites wouldn't, and may be only a dopant's off-centring. Shifts are from the nearest ideal sites, less the anions' mean shift. Their polarisation has no part from the electrons, and includes that of the atoms that move around a dopant or vacancy, which isn't ferroelectricity. Space groups hold within 0.012 Å, and coordinations are Hoppe's effective ones. A cell's framework is the bonds of the cations on Ti's sites, up to 1.3 times each one's mean length. The cell counts as its phase while it keeps most of the ideal framework's bonds, gains few others, and keeps roughly its shape, so it may be tilted, distorted, or rebuilt around a dopant.", "known_errors": ["Against measurements, where the first method is judged by marks that were set beforehand. In these checks alone, a cell with any polar distortion counts as having a 1/ε of 0, since none of the measured crystals is ferroelectric.", "1/ε of titanates and KTaO₃ at room temperature, in r²SCAN+rVV10, PBEsol and the LDA: 5 values are off by a mean 46%, 61% and 32%, or with signs −43%, −61% and −12% (mark 20%). That misses. Scored again afterwards, with each polar cell's own permittivity: 5 values are off by a mean 36%, 42% and 32%, or with signs −33%, −41% and −12%.", "1/ε of rutile, titanates and BaZrO₃ under 50 K, in r²SCAN+rVV10, PBEsol and the LDA: 6 values are off by a mean 32%, 49% and 31%, or with signs −27%, −49% and −2.7% (mark 20%). That misses.", "1/ε between undoped oxides or their axes, in r²SCAN+rVV10, PBEsol and the LDA: 20 changes are off by 23%, 24% and 26% of their mean size (mark 50%); the sign is right in 20, 20 and 20 of 20 (mark 80%). That passes. Scored again afterwards, with each polar cell's own permittivity: 20 changes are off by 24%, 26% and 26% of their mean size; the sign is right in 20, 19 and 20 of 20.", "1/ε with doping or alloying, in rutile, perovskites and MgO, where Al in rutile has only a sign, in r²SCAN+rVV10, PBEsol and the LDA: 7 changes are off by 132%, 122% and 136% of their mean size (mark 50%); the sign is right in 8, 5 and 7 of 10 (mark 80%). That misses. Scored again afterwards, with each polar cell's own permittivity: 7 changes are off by 62%, 72% and 63% of their mean size; the sign is right in 8, 6 and 7 of 10.", "Whether a crystal, alloy or strained film is ferroelectric when cold, in r²SCAN+rVV10, PBEsol and the LDA: it's right in 17, 15 and 17 of 19 (mark 80%). That passes.", "SrTiO₃'s permittivity between ±1 MV/cm at room temperature, from a fit that is probably extrapolated, and which of two directions in rutile a field lowers more, in r²SCAN+rVV10, PBEsol and the LDA: 1 value is off by 39%, 54% and 17%, or with signs 39%, 54% and 17% (mark 30%); the sign is right in 1, 1 and 1 of 1 (mark 100%). That misses.", "Undoped oxides' soft modes at room temperature, in r²SCAN+rVV10, PBEsol and the LDA: 11 values are off by a mean 17%, 27% and 15%, or with signs −14%, −27% and −9% (mark 15%). That misses.", "Undoped oxides' lattice constants at room temperature, in r²SCAN+rVV10, PBEsol and the LDA: 12 values are off by a mean 0.2%, 0.3% and 1.2%, or with signs −0.2%, −0.3% and −1.2% (mark 0.5%). That passes.", "Undoped oxides' optical permittivity, which for the first method is PBEsol's on its structure, in r²SCAN+rVV10, PBEsol and the LDA: 7 values are off by a mean 15%, 16% and 15%, or with signs 15%, 16% and 15% (mark 10%). That misses.", "Undoped oxides' gaps, mostly optical ones, in HSE06, the dielectric-dependent hybrid, r²SCAN+rVV10, PBEsol and the LDA: 18 values are off by a mean 8%, 6%, 29%, 42% and 40%, or with signs −2.6%, 3.0%, −29%, −42% and −40% (mark 10%); 11 changes are off by 38%, 20%, 38%, 48% and 43% of their mean size (mark 50%); the sign is right in 10, 11, 10, 9 and 10 of 11 (mark 80%). That passes.", "A ferroelectric cell's permittivity is that of one frozen domain. So a dopant or strain that makes it more polar can lower it here, and yet raise it at room temperature, by bringing the Curie point nearer. No such permittivity has a check against measurements.", "A finer k-mesh moved a soft mode's force constant by up to 0.1 eV/Å² in rutile, anatase and SrTiO₃, which is about 3% of a permittivity of 100, and 30% of one of 1,000. Equivalent axes can differ by as much. Four cases were repeated whole on finer meshes, which moved their gaps by under 1%.", "In the first 63 repeats in Quantum ESPRESSO, with other potentials, PBEsol's 1/ε differed by a median 3%. Soft crystals differed more: KTaO₃'s permittivity was about 330 here and 2,500 there, and BaO's 109 and 75.", "A doped cell is one arrangement, and not an average over them. So the arrangement, and the cell's shape, can decide the sign of a change, and of a trend with the share.", "The learned potential slightly favours polar forms. Of the first 135 cells that were searched again from another seed, two ended lower, by 1 and 4 meV per formula unit. "], "doubts": ["Some of these results are doubtful; see the notes after them."], "static_permittivity_along_a_b_c": {"r²SCAN+rVV10": [24.6, 155, 109], "PBEsol": [25.2, 162, 102], "LDA": [31.0, 310, 122]}, "optical_permittivity_along_a_b_c": {"PBEsol on the r²SCAN+rVV10 structure": [5.28, 6.04, 6.04], "PBEsol": [5.24, 6.0, 5.99], "LDA": [5.54, 6.2, 6.2]}, "along b (the most polarisable axis in PBEsol)": {"static_permittivity's_numerical_range": {"r²SCAN+rVV10": [142, 171], "PBEsol": [145, 186], "LDA": [234, 510]}, "permittivity_between_fields_of_±1_MV_per_cm": {"r²SCAN+rVV10": 127, "PBEsol": 130, "LDA": 161}, "polarisation_gained_in_each_field_uC_per_cm2": {"r²SCAN+rVV10": [11.16, 11.16], "PBEsol": [11.39, 11.39], "LDA": [14.15, 14.15]}, "energy_stored_in_each_field_J_per_cm3": {"r²SCAN+rVV10": [5.08, 5.08], "PBEsol": [5.14, 5.14], "LDA": [5.54, 5.54]}}, "soft_mode_along_a_b_c_per_cm": {"r²SCAN+rVV10": [169, 74, 94], "PBEsol": [92, 62, 91], "LDA": [168, 41, 86]}, "its_share_of_the_ions'_permittivity": {"r²SCAN+rVV10": [0.17, 0.5, 0.3], "PBEsol": [0.12, 0.52, 0.25], "LDA": [0.13, 0.74, 0.35]}, "the_cell's_lowest_and_highest_optical_vibration_per_cm": {"PBEsol": [62, 807]}, "gap_eV": {"r²SCAN+rVV10": 2.36, "PBEsol": 1.96, "LDA": 1.93, "HSE06": 3.52, "dielectric-dependent hybrid": 3.55}, "dielectric-dependent_hybrid's_share_of_exact_exchange": 0.173, "space_group": {"r²SCAN+rVV10": "Pmm2, with a polar distortion", "PBEsol": "Pmm2, with a polar distortion", "LDA": "Pmm2, with a polar distortion"}, "a_b_c_A": {"r²SCAN+rVV10": [4.063, 3.882, 3.866], "PBEsol": [4.071, 3.87, 3.853], "LDA": [3.967, 3.847, 3.834]}, "angles_deg": {"r²SCAN+rVV10": [90.0, 90.0, 90.0], "PBEsol": [90.0, 90.0, 90.0], "LDA": [90.0, 90.0, 90.0]}, "volume_per_formula_unit_A3": {"r²SCAN+rVV10": 60.98, "PBEsol": 60.71, "LDA": 58.52}, "mean_polar_shift_of_Ti_along_a_b_c_A": {"r²SCAN+rVV10": [-0.225, 0.0, 0.0], "PBEsol": [-0.239, 0.0, 0.0], "LDA": [-0.186, 0.0, 0.0]}, "mean_angle_at_the_anions_that_join_octahedra_deg": {"r²SCAN+rVV10": 164.4, "PBEsol": 163.5, "LDA": 164.5}, "what_explains_them_in_r²SCAN+rVV10": {"by_element": {"Ba": {"mean_bond_A": 2.788, "shortest_bond_A": 2.633, "coordination": 11.0, "largest_shift_A": 0.13, "mean_PBEsol_born_charge_along_a_b_c_e": [2.96, 2.72, 2.67]}, "Ca": {"mean_bond_A": 2.563, "shortest_bond_A": 2.374, "coordination": 8.7, "largest_shift_A": 0.6, "mean_PBEsol_born_charge_along_a_b_c_e": [2.6, 2.55, 2.56]}, "Ti": {"mean_bond_A": 1.928, "shortest_bond_A": 1.789, "coordination": 5.2, "largest_shift_A": 0.3, "mean_PBEsol_born_charge_along_a_b_c_e": [5.11, 6.67, 6.7]}, "O": {"largest_shift_A": 0.32, "mean_PBEsol_born_charge_along_a_b_c_e": [-2.63, -3.1, -3.1]}}, "framework's_bonds": {"ideal": 48, "lost": 0, "new": 0}, "valence_edge": {"over_the_mean_potential_at_the_oxygen_cores_eV": 122.31, "elements'_shares": {"O": 0.99}}, "conduction_edge": {"over_the_mean_potential_at_the_oxygen_cores_eV": 124.67, "elements'_shares": {"Ti": 0.95}}}, "changes": {"from": "perovskite BaTiO₃, stress-free", "1000 over the mean static permittivity": {"r²SCAN+rVV10": -10.1, "PBEsol": -7.5, "LDA": -4.7, "methods_agree_on_the_sign": "yes"}, "the permittivity between fields of ±1 MV/cm along the most polarisable axis": {"r²SCAN+rVV10": 73.6, "PBEsol": 63.6, "LDA": -98.0, "methods_agree_on_the_sign": "no"}, "the gap, in eV": {"r²SCAN+rVV10": -0.39, "PBEsol": -0.36, "LDA": -0.2, "HSE06": -0.35, "dielectric-dependent hybrid": -0.33, "methods_agree_on_the_sign": "yes"}}, "r²SCAN+rVV10_structure": {"cell_A": [[8.126, 0.0, 0.0], [0.0, 7.764, 0.0], [0.0, 0.0, 7.733]], "fractional_positions": {"Ba": "0.9953 0.0000 0.0000; 0.9983 0.0000 0.5000; 0.9957 0.5000 0.5000; 0.4981 0.0000 0.0000", "Ca": "0.9376 0.5000 0.0000; 0.4475 0.0000 0.5000; 0.4877 0.5000 0.0000; 0.4828 0.5000 0.5000", "Ti": "0.2425 0.2584 0.2453; 0.2425 0.2584 0.7547; 0.2425 0.7416 0.2453; 0.2425 0.7416 0.7547; 0.7257 0.2490 0.2575; 0.7257 0.2490 0.7425; 0.7257 0.7510 0.2575; 0.7257 0.7510 0.7425", "O": "0.2936 0.2659 0.0000; 0.0192 0.2796 0.2216; 0.2475 0.0000 0.2463; 0.2445 0.2475 0.5000; 0.0192 0.2796 0.7784; 0.2475 0.0000 0.7537; 0.2936 0.7341 0.0000; 0.0192 0.7204 0.2216; 0.2995 0.5000 0.2610; 0.2445 0.7525 0.5000; 0.0192 0.7204 0.7784; 0.2995 0.5000 0.7390; 0.7296 0.2688 0.0000; 0.5080 0.2288 0.2851; 0.7674 0.0000 0.2421; 0.7765 0.2474 0.5000; 0.5080 0.2288 0.7149; 0.7674 0.0000 0.7579; 0.7296 0.7312 0.0000; 0.5080 0.7712 0.2851; 0.7290 0.5000 0.2584; 0.7765 0.7526 0.5000; 0.5080 0.7712 0.7149; 0.7290 0.5000 0.7416"}}, "notes_on_the_results": {"doubts": ["In the LDA a vibration that carries a dipole is so soft that the static permittivity along b (the most polarisable axis in PBEsol) is uncertain by more than 20%.", "In r²SCAN+rVV10, PBEsol and the LDA the cell is polar, so its permittivity may be a frozen ferroelectric's, and far from that at room temperature."]}, "run_times": ["a search with the learned potential PET-MAD, 3 runs (20 to 40 atoms): 81 to 275 s each on 16 vCPUs (AMD EPYC).", "PBEsol relaxation in VASP, 3 runs (40 atoms): 238 to 720 s each on 32 vCPUs (AMD EPYC).", "PBEsol forces on displaced atoms in VASP, 5 runs (40 atoms): 1,016 to 1,943 s each on 32 vCPUs (AMD EPYC, Intel Xeon).", "r²SCAN+rVV10 relaxation in VASP (40 atoms): 2,047 s on 32 vCPUs (AMD EPYC).", "PBEsol permittivity and Born charges by perturbation theory in VASP, 2 runs (40 atoms): 1,469 to 1,591 s each on 32 vCPUs (AMD EPYC).", "r²SCAN+rVV10 forces on displaced atoms in VASP, 4 runs (40 atoms): 964 to 1,727 s each on 32 vCPUs (AMD EPYC).", "r²SCAN+rVV10 relaxation under constant forces in VASP, 2 runs (40 atoms): 1,131 to 1,929 s each on 32 vCPUs (AMD EPYC, Intel Xeon).", "r²SCAN+rVV10 levels on a fine mesh in VASP (40 atoms): 1,176 s on 32 vCPUs (AMD EPYC).", "PBEsol relaxation under constant forces in VASP (40 atoms): 676 s on 32 vCPUs (AMD EPYC).", "PBEsol levels on a fine mesh in VASP, 2 runs (40 atoms): 589 to 720 s each on 32 vCPUs (AMD EPYC).", "LDA relaxation in VASP (40 atoms): 422 s on 32 vCPUs (Intel Xeon).", "LDA forces on displaced atoms in VASP, 2 runs (40 atoms): 353 to 1,290 s each on 32 vCPUs (AMD EPYC).", "LDA permittivity and Born charges by perturbation theory in VASP (40 atoms): 1,748 s on 32 vCPUs (AMD EPYC).", "LDA relaxation under constant forces in VASP (40 atoms): 888 s on 32 vCPUs (AMD EPYC).", "LDA levels on a fine mesh in VASP (40 atoms): 459 s on 32 vCPUs (Intel Xeon).", "HSE06 single point in VASP, 3 runs (20 to 40 atoms): 410 to 1,038 s each on 32 vCPUs (AMD EPYC).", "dielectric-dependent hybrid single point in VASP (40 atoms): 1,252 s on 32 vCPUs (Intel Xeon).", "PBEsol relaxation in VASP, 6 runs (20 atoms): 103 to 265 s each on 16 vCPUs (AMD EPYC, Intel Xeon).", "PBEsol forces on displaced atoms in VASP, 4 runs (20 atoms): 582 to 845 s each on 16 vCPUs (AMD EPYC).", "r²SCAN+rVV10 relaxation in VASP, 2 runs (20 atoms): 628 to 630 s each on 16 vCPUs (AMD EPYC).", "PBEsol permittivity and Born charges by perturbation theory in VASP, 2 runs (20 atoms): 872 to 1,120 s each on 16 vCPUs (AMD EPYC, Intel Xeon).", "r²SCAN+rVV10 forces on displaced atoms in VASP, 5 runs (20 atoms): 498 to 1,066 s each on 16 vCPUs (AMD EPYC, Intel Xeon).", "LDA relaxation in VASP, 2 runs (20 atoms): 141 to 174 s each on 16 vCPUs (AMD EPYC, Intel Xeon).", "LDA forces on displaced atoms in VASP, 3 runs (20 atoms): 151 to 623 s each on 16 vCPUs (AMD EPYC).", "PBEsol levels on a fine mesh in VASP, 2 runs (20 atoms): 107 to 291 s each on 16 vCPUs (AMD EPYC, Intel Xeon)."]}